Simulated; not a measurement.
{"series": "The ions of ZrH₄₋ₙFₙ, in the gas", "what_changes": "the number of H ligands that F replaces, n", "about": "These values are gathered from the members' own records, and the series may have further members that aren't given here. A pair of members is compared in the methods that have both. The methods disagree on it if two put it in opposite orders, each by more than any stated margin, and it's otherwise too close to tell if one is within that margin. Signs are counted likewise. A percentage is null where the mean size is within the margin. Agreement between methods doesn't show that they're right.", "quantities": [{"quantity": "the vertical ionisation energy, in eV", "methods_and_checks": ["Single points in PySCF, in a triple-zeta basis with diffuse functions (quadruple zeta for CCSD(T)), on ωB97X-D3(BJ) structures, with a shared spin–orbit shift and, unless the value is vertical, zero-point energy. A member may never have been made. The check that follows covers only the members that are marked as within it. On 24 measured vertical ionisation energies of transition metals' compounds (d⁰ and d¹⁰ halides and oxides, metallocenes and two carbonyls), ωB97M-V is off by a mean of 0.22 eV (2.3%), which passes the limit of 5% that was set beforehand, as do its trends."], "members": [{"member": "ZrH4", "ωB97M-V": 10.98, "PBE0-D3(BJ)": 10.7, "r²SCAN-D4": 10.56, "B2GP-PLYP-D3(BJ)": 10.98, "CCSD(T)": 11.02}, {"member": "ZrH2F2", "ωB97M-V": 11.39, "PBE0-D3(BJ)": 11.13, "r²SCAN-D4": 10.95, "B2GP-PLYP-D3(BJ)": 11.27, "CCSD(T)": 11.35}, {"member": "ZrHF3", "ωB97M-V": 11.83, "PBE0-D3(BJ)": 11.57, "r²SCAN-D4": 11.42, "B2GP-PLYP-D3(BJ)": 11.61, "CCSD(T)": 11.71}, {"member": "ZrF4", "note": "It's within the check.", "ωB97M-V": 15.06, "PBE0-D3(BJ)": 14.48, "r²SCAN-D4": 13.85, "B2GP-PLYP-D3(BJ)": 15.05, "CCSD(T)": 15.37}], "agreement": {"margin": 0.05, "all methods": {"on_each_member's_sign": {"agree": 4, "disagree": 0}, "on_each_pair's_order": {"agree": 6, "disagree": 0}}, "PBE0-D3(BJ) against ωB97M-V": {"on_each_member's_sign": {"agree": 4, "disagree": 0}, "on_each_pair's_order": {"agree": 6, "disagree": 0}, "mean_difference": -0.345, "mean_absolute_difference_as_percent_of_the_mean_size": 2.8, "mean_absolute_difference_in_changes_between_members_as_percent_of_their_mean_size": 7.7}, "r²SCAN-D4 against ωB97M-V": {"on_each_member's_sign": {"agree": 4, "disagree": 0}, "on_each_pair's_order": {"agree": 6, "disagree": 0}, "mean_difference": -0.62, "mean_absolute_difference_as_percent_of_the_mean_size": 5.0, "mean_absolute_difference_in_changes_between_members_as_percent_of_their_mean_size": 19.1}, "B2GP-PLYP-D3(BJ) against ωB97M-V": {"on_each_member's_sign": {"agree": 4, "disagree": 0}, "on_each_pair's_order": {"agree": 6, "disagree": 0}, "mean_difference": -0.0875, "mean_absolute_difference_as_percent_of_the_mean_size": 0.7, "mean_absolute_difference_in_changes_between_members_as_percent_of_their_mean_size": 6.1}, "CCSD(T) against ωB97M-V": {"on_each_member's_sign": {"agree": 4, "disagree": 0}, "on_each_pair's_order": {"agree": 6, "disagree": 0}, "mean_difference": 0.0475, "mean_absolute_difference_as_percent_of_the_mean_size": 1.0, "mean_absolute_difference_in_changes_between_members_as_percent_of_their_mean_size": 10.8}}}, {"quantity": "the adiabatic ionisation energy, in eV", "methods_and_checks": ["Single points in PySCF, in a triple-zeta basis with diffuse functions (quadruple zeta for CCSD(T)), on ωB97X-D3(BJ) structures, with a shared spin–orbit shift and, unless the value is vertical, zero-point energy. A member may never have been made. Each ion has the lowest form that any start reached. Other isomers weren't searched for, and may lie lower. The check that follows covers only the members that are marked as within it. On 23 measured adiabatic ionisation energies of transition metals' compounds (small oxides, carbonyls, Cp compounds and three monofluorides), ωB97M-V is off by a mean of 0.22 eV (2.9%), which passes the limit of 5% that was set beforehand, as do its trends."], "members": [{"member": "ZrH4", "note": "ZrH4⁺ has 1 new H–H contact at a bonding distance (0.82 Å). So this value isn't comparable with an intact ion's.", "ωB97M-V": 8.24, "PBE0-D3(BJ)": 8.09, "r²SCAN-D4": 8.18, "B2GP-PLYP-D3(BJ)": 8.27, "CCSD(T)": 8.33}, {"member": "ZrH2F2", "note": "ZrH2F2⁺ has 1 new H–H contact at a bonding distance (0.78 Å). So this value isn't comparable with an intact ion's.", "ωB97M-V": 8.62, "PBE0-D3(BJ)": 8.56, "r²SCAN-D4": 8.54, "B2GP-PLYP-D3(BJ)": 8.6, "CCSD(T)": 8.7}, {"member": "ZrHF3", "ωB97M-V": 10.8, "PBE0-D3(BJ)": 10.6, "r²SCAN-D4": 10.55, "B2GP-PLYP-D3(BJ)": 10.67, "CCSD(T)": 10.78}, {"member": "ZrF4", "ωB97M-V": 13.81, "PBE0-D3(BJ)": 13.65, "r²SCAN-D4": 13.46, "B2GP-PLYP-D3(BJ)": 14.03, "CCSD(T)": 14.13}], "agreement": {"margin": 0.05, "all methods": {"on_each_member's_sign": {"agree": 4, "disagree": 0}, "on_each_pair's_order": {"agree": 6, "disagree": 0}}, "PBE0-D3(BJ) against ωB97M-V": {"on_each_member's_sign": {"agree": 4, "disagree": 0}, "on_each_pair's_order": {"agree": 6, "disagree": 0}, "mean_difference": -0.143, "mean_absolute_difference_as_percent_of_the_mean_size": 1.4, "mean_absolute_difference_in_changes_between_members_as_percent_of_their_mean_size": 2.3}, "r²SCAN-D4 against ωB97M-V": {"on_each_member's_sign": {"agree": 4, "disagree": 0}, "on_each_pair's_order": {"agree": 6, "disagree": 0}, "mean_difference": -0.185, "mean_absolute_difference_as_percent_of_the_mean_size": 1.8, "mean_absolute_difference_in_changes_between_members_as_percent_of_their_mean_size": 5.5}, "B2GP-PLYP-D3(BJ) against ωB97M-V": {"on_each_member's_sign": {"agree": 4, "disagree": 0}, "on_each_pair's_order": {"agree": 6, "disagree": 0}, "mean_difference": 0.025, "mean_absolute_difference_as_percent_of_the_mean_size": 1.0, "mean_absolute_difference_in_changes_between_members_as_percent_of_their_mean_size": 5.8}, "CCSD(T) against ωB97M-V": {"on_each_member's_sign": {"agree": 4, "disagree": 0}, "on_each_pair's_order": {"agree": 6, "disagree": 0}, "mean_difference": 0.117, "mean_absolute_difference_as_percent_of_the_mean_size": 1.2, "mean_absolute_difference_in_changes_between_members_as_percent_of_their_mean_size": 5.5}}}, {"quantity": "the adiabatic electron affinity, in eV", "methods_and_checks": ["Single points in PySCF, in a triple-zeta basis with diffuse functions (quadruple zeta for CCSD(T)), on ωB97X-D3(BJ) structures, with a shared spin–orbit shift and, unless the value is vertical, zero-point energy. A member may never have been made. Each ion has the lowest form that any start reached. Other isomers weren't searched for, and may lie lower. The check that follows covers only the members that are marked as within it. On 36 measured adiabatic electron affinities of transition metals' compounds (mostly oxides and carbonyls, with only two halides), ωB97M-V is off by a mean of 0.20 eV (9.8%), which passes the limit of 12% that was set beforehand, as do its trends."], "members": [{"member": "ZrH4", "note": "It's within the check.", "ωB97M-V": 0.99, "PBE0-D3(BJ)": 0.95, "r²SCAN-D4": 0.97, "B2GP-PLYP-D3(BJ)": 0.87, "CCSD(T)": 0.94}, {"member": "ZrH2F2", "ωB97M-V": 0.81, "PBE0-D3(BJ)": 0.8, "r²SCAN-D4": 0.8, "B2GP-PLYP-D3(BJ)": 0.73, "CCSD(T)": 0.77}, {"member": "ZrHF3", "ωB97M-V": 0.54, "PBE0-D3(BJ)": 0.54, "r²SCAN-D4": 0.56, "B2GP-PLYP-D3(BJ)": 0.5, "CCSD(T)": 0.51}, {"member": "ZrF4", "ωB97M-V": 0.55, "PBE0-D3(BJ)": 0.55, "r²SCAN-D4": 0.57, "B2GP-PLYP-D3(BJ)": 0.55, "CCSD(T)": 0.55}], "agreement": {"margin": 0.05, "all methods": {"on_each_member's_sign": {"agree": 4, "disagree": 0}, "on_each_pair's_order": {"agree": 5, "disagree": 0, "too_close_to_tell": 1}}, "PBE0-D3(BJ) against ωB97M-V": {"on_each_member's_sign": {"agree": 4, "disagree": 0}, "on_each_pair's_order": {"agree": 5, "disagree": 0, "too_close_to_tell": 1}, "mean_difference": -0.0125, "mean_absolute_difference_as_percent_of_the_mean_size": 1.7, "mean_absolute_difference_in_changes_between_members_as_percent_of_their_mean_size": 8.1}, "r²SCAN-D4 against ωB97M-V": {"on_each_member's_sign": {"agree": 4, "disagree": 0}, "on_each_pair's_order": {"agree": 5, "disagree": 0, "too_close_to_tell": 1}, "mean_difference": 0.0025, "mean_absolute_difference_as_percent_of_the_mean_size": 2.4, "mean_absolute_difference_in_changes_between_members_as_percent_of_their_mean_size": 9.3}, "B2GP-PLYP-D3(BJ) against ωB97M-V": {"on_each_member's_sign": {"agree": 4, "disagree": 0}, "on_each_pair's_order": {"agree": 5, "disagree": 0, "too_close_to_tell": 1}, "mean_difference": -0.06, "mean_absolute_difference_as_percent_of_the_mean_size": 8.3, "mean_absolute_difference_in_changes_between_members_as_percent_of_their_mean_size": 24.8}, "CCSD(T) against ωB97M-V": {"on_each_member's_sign": {"agree": 4, "disagree": 0}, "on_each_pair's_order": {"agree": 5, "disagree": 0, "too_close_to_tell": 1}, "mean_difference": -0.03, "mean_absolute_difference_as_percent_of_the_mean_size": 4.2, "mean_absolute_difference_in_changes_between_members_as_percent_of_their_mean_size": 9.9}}}, {"quantity": "the peak of the total cross section for ionisation by electrons, in Å²", "methods_and_checks": ["The binary-encounter-Bethe (BEB) model, on PySCF's Hartree–Fock orbitals with its threshold moved to DFT's ionisation energy, or on G₀W₀'s levels from ωB97X-D3(BJ). Both have core potentials beyond Ne. On 1 measured peak cross section of a transition metal's compound, BEB on Hartree–Fock's levels is off by 0.30 Å² (2.0%), but that is too few to judge."], "members": [{"member": "ZrH4", "BEB on Hartree–Fock's levels": 7.1, "BEB on G₀W₀'s levels": 7.16}, {"member": "ZrH2F2", "BEB on Hartree–Fock's levels": 6.43, "BEB on G₀W₀'s levels": 7.44}, {"member": "ZrHF3", "BEB on Hartree–Fock's levels": 6.57, "BEB on G₀W₀'s levels": 7.85}, {"member": "ZrF4", "BEB on Hartree–Fock's levels": 7.57, "BEB on G₀W₀'s levels": 8.35}], "agreement": {"BEB on G₀W₀'s levels against BEB on Hartree–Fock's levels": {"on_each_member's_sign": {"agree": 4, "disagree": 0}, "on_each_pair's_order": {"agree": 4, "disagree": 2}, "mean_difference": 0.782, "mean_absolute_difference_as_percent_of_the_mean_size": 11.3, "mean_absolute_difference_in_changes_between_members_as_percent_of_their_mean_size": 98.5}}}, {"quantity": "the mean static electronic polarisability, in Å³", "methods_and_checks": ["ωB97M-V without its VV10 term, in PySCF, with all electrons in x2c-TZVPPall and diffuse functions. The polarisability is the electronic part alone, from the dipole in small static fields. The check that follows covers only the members that are marked as within it. On 16 measured polarisabilities (of hydrides, halides, three metallocenes and OsO4), ωB97M-V is off by a mean of 0.31 Å³ (3.6%), which passes the limit of 6% that was set beforehand, as do its trends."], "members": [{"member": "ZrH4", "ωB97M-V": 7.71}, {"member": "ZrH2F2", "ωB97M-V": 6.48}, {"member": "ZrHF3", "ωB97M-V": 5.85}, {"member": "ZrF4", "ωB97M-V": 5.2}]}]}